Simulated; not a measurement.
{"material": "amorphous SiO₂/largely crystalline HfO₂ with an oxide layer of 75% Ba and 25% Ti", "family": "dipole layers between amorphous silica and largely crystalline hafnia", "design": {"dopant": "Ba", "codopant": "Ti", "share": 25}, "added_cations_1e14_per_cm2": {"Ba": 5.44, "Ti": 1.81}, "method": "Learned potentials made this structure. NEP89 quenched the two films, and PET-MAD relaxed them, and then, with every mass set to 25 u, melted the middle of the stack at 5000 K, held it at 3200 K for 4.5 ps, cooled it to 1400 K in 9 ps and then to 100 K, and relaxed it. r²SCAN at 500 eV (PAW, Γ point, dipole correction) then relaxed it for up to 12 steps, towards 0.12 eV/Å. Atoms tagged 0 stayed where the potentials put them, and those tagged 2 moved as one body. The undoped stacks' and crystalline oxides' values were calculated beforehand in the DFT code, with the same PAW files. A threshold shift is the vacuum step of a blank, which is the same stack with a layer of HfO₂, less this stack's.", "check_against_measurements": "This method missed its check: for six elements, differences between mean shifts were 0.32 V off, where 0.25 was allowed and predicting no change gives 0.44. That supports a large change's direction, and not its size. The other quantities are unchecked. No measured shift was compared for Ba. Measured with Ti alone, in other stacks: about +0.25 V for 1 nm of its oxide (Maeng et al., Applied Physics Letters 96, 082905, 2010).", "limits": "There is no silicon channel, gate metal or fixed charge, and the layer was put at the interface by hand. The potentials have no explicit long-range electrostatics. PET-MAD's energies favour large dipoles more than r²SCAN's do, so it probably exaggerates differences between layers. The slab's free faces can set its gap. The melt's height is fixed by an assumed volume for each oxide, which the added thickness mostly repeats.", "note": "This is one small glass. Its step scatters from glass to glass by 0.6 to 1.2 V, depending on the layer, so only the mean of many is a prediction. A state's shares are as the DFT code divides it among the atoms, and another division would give other shares.", "zero_of_the_shifts": "The blank only adds HfO₂ to HfO₂, which should shift nothing, yet its vacuum step lies 0.26 ± 0.05 V from that of the stack with no layer, for an unknown cause. So the zero of these shifts is unsure by about that much, and those from the blank were mostly more negative than the measured ones.", "threshold_shift_of_all_cells_V": {"mean": -1.033, "standard_error": 0.081, "cells": 127, "mean_from_the_stack_with_no_layer": -0.768}, "r2SCAN": {"vacuum_step_hafnia_less_silica_eV": -0.292, "slab_gap_eV": 3.462, "highest_filled_state_shares": {"Si": 0.0, "O": 0.95, "Hf": 0.04, "Ba": 0.0, "Ti": 0.0}, "lowest_empty_state_shares": {"Si": 0.02, "O": 0.23, "Hf": 0.0, "Ba": 0.01, "Ti": 0.75}, "threshold_shift_V": -1.181, "largest_force_left_eV_per_angstrom": 0.099, "dopants": {"Ba": {"effective_coordination_number": 5.04, "oxygen_bond_angstrom": 2.68, "share_of_its_oxygens_on_Si": 0.44, "share_of_its_oxygens_on_Hf": 0.48}, "Ti": {"effective_coordination_number": 3.9, "oxygen_bond_angstrom": 1.833, "share_of_its_oxygens_on_Si": 0.38, "share_of_its_oxygens_on_Hf": 0.38}}, "Si_O_Si_bridges": 44, "oxygens_on_one_Si": 8, "O_O_bonds": 0}, "structure_from_the_learned_potentials": {"cell_angstrom": [10.5, 10.5, 30.0], "elements": "Si Si O O O O O Si O O Si O O O Si O O O Si O O Si Si O O O O Si O O O O Si O Si O Si O Si O O O O O Si O Si Si Si O O Si Si O O O O O O Si O O O O O Si O Si Si O Si O O O O Hf O Hf Hf Hf O O O O O O Hf Hf Hf O O O Hf Hf Hf O O O O O Hf O O O O Hf Hf O O Hf O Hf O O O Hf Hf O O O Hf Hf O O Hf O Hf Hf O Hf O Hf O O O O O O O O O O O O O Ba O Ti Ba Ti O Ba O O O O O O O Ba Ba Ba", "tags": "000111010100000011001001000110110001111011011111100000000101101100010110222122122112112112122112112122221111222212121212121111222122111111112222111111111111111111", "positions_angstrom": [[7.484, 8.54, 6.436], [7.099, 0.85, 6.425], [1.597, 6.34, 6.094], [6.187, 3.38, 13.867], [2.647, 6.488, 11.637], [8.645, 10.169, 11.69], [4.735, 9.194, 9.103], [2.552, 8.092, 12.02], [6.748, 2.186, 5.559], [0.525, 0.532, 11.012], [2.865, 2.581, 6.561], [6.34, 3.605, 7.669], [8.898, 7.745, 6.483], [1.711, 3.65, 6.125], [1.023, 4.974, 6.736], [5.766, 0.5, 7.325], [4.617, 4.715, 12.17], [8.142, 4.13, 12.484], [5.43, 6.338, 6.2], [4.28, 2.982, 5.921], [6.951, 1.801, 11.85], [6.027, 9.98, 8.575], [9.657, 0.68, 8.255], [10.163, 2.962, 11.601], [5.428, 6.012, 7.815], [2.886, 7.628, 8.051], [1.308, 4.886, 8.338], [3.951, 5.676, 11.078], [1.446, 8.844, 12.872], [9.919, 5.189, 6.544], [6.719, 0.197, 9.848], [10.403, 4.884, 13.528], [6.574, 5.019, 8.452], [10.076, 2.051, 9.049], [5.82, 3.424, 6.128], [9.909, 5.552, 10.919], [7.112, 0.266, 11.411], [1.787, 2.866, 10.263], [4.692, 4.08, 13.701], [6.456, 7.503, 5.77], [8.456, 1.85, 14.037], [8.014, 7.191, 10.205], [7.07, 8.876, 7.984], [3.926, 8.322, 12.961], [6.746, 6.377, 10.866], [6.644, 4.941, 10.065], [9.737, 4.443, 12.167], [7.501, 2.705, 13.122], [9.926, 9.802, 10.746], [3.097, 2.569, 8.161], [2.08, 8.963, 5.965], [1.762, 10.338, 6.795], [2.645, 7.499, 6.446], [8.332, 1.097, 7.445], [2.472, 10.2, 8.239], [7.482, 9.965, 5.625], [10.321, 6.966, 8.495], [2.681, 8.838, 10.529], [4.007, 6.961, 5.757], [9.657, 6.931, 10.084], [5.135, 6.823, 10.727], [2.395, 1.121, 6.041], [9.418, 9.954, 9.235], [3.518, 4.78, 9.783], [0.201, 0.15, 7.125], [9.241, 6.435, 7.373], [7.943, 5.784, 8.065], [0.372, 2.112, 10.47], [3.154, 8.936, 8.973], [10.313, 8.232, 10.848], [2.414, 3.82, 9.087], [5.884, 4.93, 5.472], [5.519, 4.214, 22.511], [5.521, 7.715, 22.505], [8.047, 0.721, 22.706], [10.417, 7.762, 20.458], [8.044, 7.719, 22.702], [4.263, 0.714, 24.089], [5.57, 0.692, 20.408], [9.512, 4.217, 24.1], [2.793, 7.711, 22.696], [1.303, 7.777, 18.976], [4.188, 2.25, 20.128], [0.272, 0.727, 22.507], [3.835, 7.627, 18.769], [1.406, 5.953, 20.83], [4.264, 4.212, 24.094], [7.996, 2.54, 19.282], [2.623, 9.342, 19.149], [5.552, 2.466, 24.468], [3.537, 2.963, 13.788], [0.268, 4.215, 22.517], [9.513, 7.718, 24.089], [7.893, 5.886, 19.277], [10.478, 4.241, 20.432], [3.113, 2.46, 24.523], [1.442, 9.445, 20.884], [9.373, 1.19, 18.672], [0.304, 9.469, 24.451], [9.555, 7.427, 15.532], [1.681, 9.465, 22.984], [0.27, 7.713, 22.507], [2.797, 0.718, 22.698], [3.114, 9.462, 24.509], [6.62, 4.239, 18.88], [0.013, 0.745, 20.324], [5.196, 4.179, 20.3], [6.572, 7.374, 18.708], [8.363, 5.973, 24.522], [9.516, 0.718, 24.092], [5.523, 0.725, 22.509], [1.677, 2.465, 22.997], [3.064, 9.804, 17.152], [5.552, 9.466, 24.456], [1.272, 4.299, 18.864], [6.929, 5.967, 22.994], [2.51, 2.674, 18.991], [8.044, 4.218, 22.714], [4.233, 9.661, 20.213], [3.114, 5.967, 24.52], [5.356, 7.698, 20.288], [6.931, 9.469, 22.992], [1.393, 2.526, 20.774], [9.461, 9.479, 20.28], [0.253, 7.57, 17.033], [6.663, 2.512, 20.902], [4.261, 7.712, 24.084], [1.676, 5.962, 22.996], [8.365, 9.468, 24.52], [2.602, 5.96, 19.138], [0.303, 5.969, 24.468], [6.928, 2.468, 22.999], [3.783, 4.316, 18.727], [9.362, 7.209, 18.478], [6.625, 9.417, 20.834], [1.616, 0.658, 18.938], [6.646, 5.967, 20.879], [9.352, 2.498, 20.801], [1.872, 6.351, 16.918], [9.1, 4.236, 18.847], [8.365, 2.467, 24.528], [5.552, 5.966, 24.461], [0.304, 2.464, 24.471], [2.793, 4.214, 22.711], [1.55, 0.664, 14.937], [1.759, 4.129, 15.266], [4.521, 5.267, 14.776], [5.769, 8.155, 12.993], [7.897, 5.742, 14.705], [1.719, 0.444, 16.693], [2.244, 2.223, 17.055], [9.869, 9.942, 14.262], [4.15, 5.954, 20.577], [6.149, 9.815, 12.288], [6.251, 8.132, 14.636], [6.925, 6.704, 12.45], [0.309, 9.586, 16.859], [9.323, 6.006, 20.743], [6.608, 1.061, 18.759], [8.022, 9.542, 18.094], [4.192, 7.449, 16.134], [3.085, 0.675, 12.92]]}, "structure_after_r2SCAN": {"cell_angstrom": [10.5, 10.5, 30.0], "elements": "Si Si O O O O O Si O O Si O O O Si O O O Si O O Si Si O O O O Si O O O O Si O Si O Si O Si O O O O O Si O Si Si Si O O Si Si O O O O O O Si O O O O O Si O Si Si O Si O O O O Hf O Hf Hf Hf O O O O O O Hf Hf Hf O O O Hf Hf Hf O O O O O Hf O O O O Hf Hf O O Hf O Hf O O O Hf Hf O O O Hf Hf O O Hf O Hf Hf O Hf O Hf O O O O O O O O O O O O O Ba O Ti Ba Ti O Ba O O O O O O O Ba Ba Ba", "tags": "000111010100000011001001000110110001111011011111100000000101101100010110222122122112112112122112112122221111222212121212121111222122111111112222111111111111111111", "positions_angstrom": [[7.484, 8.54, 6.436], [7.099, 0.85, 6.425], [1.597, 6.34, 6.094], [6.096, 3.453, 13.848], [2.601, 6.534, 11.607], [8.626, 10.244, 11.64], [4.735, 9.194, 9.103], [2.51, 8.138, 11.999], [6.748, 2.186, 5.559], [0.516, 0.547, 11.005], [2.865, 2.581, 6.561], [6.34, 3.605, 7.669], [8.898, 7.745, 6.483], [1.711, 3.65, 6.125], [1.023, 4.974, 6.736], [5.766, 0.5, 7.325], [4.564, 4.777, 12.166], [8.066, 4.128, 12.437], [5.43, 6.338, 6.2], [4.28, 2.982, 5.921], [6.858, 1.832, 11.827], [6.027, 9.98, 8.575], [9.657, 0.68, 8.255], [10.132, 2.976, 11.603], [5.428, 6.012, 7.815], [2.886, 7.628, 8.051], [1.308, 4.886, 8.338], [3.905, 5.716, 11.059], [1.391, 8.895, 12.822], [9.919, 5.189, 6.544], [6.703, 0.224, 9.833], [10.282, 4.949, 13.494], [6.574, 5.019, 8.452], [10.076, 2.051, 9.049], [5.82, 3.424, 6.128], [9.84, 5.54, 10.874], [7.08, 0.3, 11.399], [1.767, 2.878, 10.263], [4.606, 4.166, 13.708], [6.456, 7.503, 5.77], [8.288, 1.874, 14.05], [7.97, 7.217, 10.198], [7.07, 8.876, 7.984], [3.877, 8.379, 12.93], [6.692, 6.407, 10.851], [6.626, 4.959, 10.063], [9.654, 4.455, 12.137], [7.382, 2.745, 13.104], [9.921, 9.811, 10.742], [3.097, 2.569, 8.161], [2.08, 8.963, 5.965], [1.762, 10.338, 6.795], [2.645, 7.499, 6.446], [8.332, 1.097, 7.445], [2.472, 10.2, 8.239], [7.482, 9.965, 5.625], [10.321, 6.966, 8.495], [2.648, 8.863, 10.505], [4.007, 6.961, 5.757], [9.612, 6.941, 10.077], [5.088, 6.839, 10.671], [2.395, 1.121, 6.041], [9.434, 9.945, 9.222], [3.501, 4.785, 9.778], [0.201, 0.15, 7.125], [9.241, 6.435, 7.373], [7.943, 5.784, 8.065], [0.353, 2.125, 10.478], [3.154, 8.936, 8.973], [10.262, 8.234, 10.853], [2.405, 3.82, 9.091], [5.884, 4.93, 5.472], [5.031, 4.509, 22.355], [5.033, 8.009, 22.349], [7.559, 1.015, 22.549], [9.956, 8.044, 20.305], [7.556, 8.014, 22.546], [3.774, 1.009, 23.932], [5.126, 0.983, 20.257], [9.024, 4.511, 23.944], [2.304, 8.006, 22.54], [0.88, 8.032, 18.852], [3.739, 2.531, 19.983], [-0.216, 1.022, 22.351], [3.401, 7.916, 18.692], [0.926, 6.231, 20.688], [3.776, 4.507, 23.938], [7.546, 2.826, 19.11], [2.184, 9.617, 19.036], [5.064, 2.761, 24.312], [3.445, 3.064, 13.803], [-0.22, 4.509, 22.361], [9.025, 8.012, 23.933], [7.443, 6.183, 19.098], [10.017, 4.528, 20.268], [2.625, 2.755, 24.367], [0.96, 9.735, 20.728], [8.944, 1.491, 18.491], [-0.184, 9.764, 24.295], [9.362, 7.583, 15.33], [1.193, 9.76, 22.828], [-0.218, 8.008, 22.351], [2.308, 1.012, 22.542], [2.626, 9.757, 24.353], [6.17, 4.537, 18.728], [-0.445, 1.03, 20.153], [4.753, 4.463, 20.152], [6.112, 7.665, 18.512], [7.875, 6.267, 24.366], [9.028, 1.013, 23.936], [5.035, 1.019, 22.353], [1.189, 2.759, 22.841], [2.758, 10.064, 17.056], [5.064, 9.76, 24.3], [0.835, 4.574, 18.713], [6.441, 6.262, 22.838], [2.074, 2.948, 18.866], [7.556, 4.512, 22.558], [3.769, 9.971, 20.101], [2.626, 6.262, 24.364], [4.921, 7.998, 20.154], [6.443, 9.764, 22.836], [0.924, 2.804, 20.617], [9.005, 9.757, 20.067], [-0.058, 7.784, 16.905], [6.207, 2.807, 20.737], [3.773, 8.006, 23.928], [1.188, 6.256, 22.84], [7.877, 9.762, 24.364], [2.173, 6.229, 19.034], [-0.185, 6.264, 24.312], [6.44, 2.763, 22.843], [3.351, 4.594, 18.579], [8.938, 7.466, 18.254], [6.17, 9.7, 20.67], [1.182, 0.932, 18.781], [6.192, 6.277, 20.705], [8.884, 2.785, 20.63], [1.606, 6.616, 16.825], [8.654, 4.529, 18.661], [7.877, 2.762, 24.372], [5.064, 6.26, 24.304], [-0.184, 2.759, 24.315], [2.305, 4.508, 22.555], [1.31, 0.829, 14.807], [1.673, 4.384, 15.214], [4.457, 5.377, 14.759], [5.713, 8.185, 13.018], [7.823, 5.754, 14.694], [1.414, 0.679, 16.574], [1.913, 2.465, 16.923], [9.684, 10.03, 14.193], [3.698, 6.222, 20.454], [6.163, 9.817, 12.281], [6.156, 8.205, 14.664], [6.851, 6.738, 12.438], [0.007, 9.789, 16.729], [8.85, 6.299, 20.568], [6.17, 1.336, 18.605], [7.614, 9.858, 17.88], [4.054, 7.568, 16.2], [2.961, 0.767, 12.949]]}, "run_times": ["melt and quench of 2 cells with the learned potential PET-MAD, 64 runs (162 atoms): 2,388 to 5,431 s each on 4 vCPUs (AMD EPYC, Intel Xeon).", "r²SCAN relaxation, 127 runs (162 atoms): 102 to 823 s each on 16 vCPUs (AMD EPYC, Intel Xeon).", "HSE06 single point, 4 runs (162 atoms): 502 to 1,070 s each on 16 vCPUs (AMD EPYC, Intel Xeon)."]}